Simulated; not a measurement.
{"reaction": "Mg(acac)2(NH2Me) → Mg(acac)2 + MeNH2", "what": "Loss of NH2Me from bis(acetylacetonato)(methylamine)magnesium as a neutral molecule, in the gas", "ligands": {"acac": "acetylacetonato", "NH2Me": "methylamine"}, "about": "Each species is calculated as one uncharged molecule in vacuum, in its lowest form found, whatever its form in a real solid, liquid or vapour. Molecules are chosen to fill series, and some have never been made.", "series": ["Loss of L from Mg(acac)2L as a neutral molecule, in the gas"], "method": {"program": "The DFT code, in Gaussian basis sets, with all electrons and scalar relativity (X2C).", "structures": "Shapes, conformers and spins were searched with the learned potential OrbMol-v2. The lowest few of each spin were then relaxed in PBE0-D3(BJ), which also gave the harmonic vibrations. That used x2c-TZVPPall on C and H, and the energies' basis on other atoms.", "energies": "Single points on those structures, each with a search for lower electronic states, in x2c-TZVPPall (quadruple zeta from K on) with added diffuse functions, and with no counterpoise correction. Open shells are unrestricted, and so is a singlet where that lowers it. Each species has the spin that is lowest in ωB97M-V, which is the main method. ωB97M(2) is a double hybrid.", "CCSD(T)": "On restricted Hartree–Fock orbitals, in x2c-TZVPPall, plus MP2's change on going to x2c-QZVPPall with added diffuse functions. Hf to Hg instead have cc-pwCVTZ-PP and cc-pwCVQZ-PP, with core potentials. The valence is correlated, with any shells just under it, and the rest is frozen. It isn't extrapolated to a complete basis.", "thermal_terms": "An ideal gas at 1 bar, of rigid rotors with PBE0-D3(BJ)'s unscaled harmonic vibrations. The entropy of modes under about 100 cm⁻¹ is damped by Grimme's formula. Only one conformer counts, so entropies and free energies of floppy molecules are rough. All the methods share these terms, and the spin–orbit shift.", "charges_and_bond_orders": "Intrinsic charges and spin populations come from the DFT code's own form of intrinsic atomic orbitals, and bond orders are Wiberg–Mayer indices in similar orbitals.", "spin_orbit_coupling": "Only degenerate radicals' first-order lowering is counted, from their PBE0 orbitals, or for a free atom from the DFT code's built-in PBE atom."}, "check_against_measurements": "This reaction counts as unchecked, as the check had too few cases like it. On 25 measured binding enthalpies of neutral ligands (mostly CO on transition metals, and amines and ethers on group 13), ωB97M-V is off by a mean of 13 kJ/mol (12%), and misses the marks that were set beforehand.", "check_of_the_search": "Of 139 random reactions that were searched again, with 2.5 times the effort and other random starts, 0 of 263 species and 2 of 32 saddles came out over 4 kJ/mol lower. The largest fall in a barrier was 41 kJ/mol (13%). The reaction enthalpies moved by a mean of 0.1 kJ/mol (0.04%). That leaves out 1 whose repeat hadn't ended.", "products_less_reactants": {"enthalpy_at_298_K_kJ_per_mol": {"ωB97M-V": 61.8, "PBE0-D3(BJ)": 59.7, "r²SCAN-D4": 62.8, "ωB97M(2)": 62.9, "CCSD(T)": 62.8}, "agreement": "The 5 values agree on its sign. They span 3 kJ/mol, or 5% of ωB97M-V's.", "its_parts_kJ_per_mol": {"ωB97M-V electronic energy": 68.9, "spin–orbit shift": 0.0, "PBE0-D3(BJ) zero-point energy": -6.6, "heating to 298 K": -0.5}, "PBE0-D3(BJ)_entropy_at_298_K_J_per_mol_K": 141, "ωB97M-V_Gibbs_energy_at_1_bar_kJ_per_mol": {"298 K": 20, "500 K": -11, "700 K": -41}, "D3(BJ)_dispersion's_part_of_PBE0's_value_kJ_per_mol": 16.4}, "the_broken_bond_in_PBE0-D3(BJ)": {"ligand": "NH2Me", "distances_Å": {"Mg–N": 2.185}, "bond_order": 0.14, "relaxed_force_constant_N_per_m": 72, "ligand's_intrinsic_charge_e": 0.05, "ligand's_Bader_charge_e": 0.03, "electronic_energy_to_part_the_unrelaxed_fragments_kJ_per_mol": 107, "their_relaxation_afterwards_kJ_per_mol": {"the rest": -40, "the ligand": -1}}, "ceilings_on_the_rate": {"method": "A rough ceiling, as no path was searched: the equilibrium constant, times the rate at which the two products would rejoin if every collision of hard spheres 5 Å across did so, and at most kT/h. A barrier to rejoining, a change of spin or the need to line up makes the real rate lower, perhaps by powers of ten. It's the forward rate alone, in the high-pressure limit, so a small molecule at a reactor's pressure can be far slower, and a surface far faster. The rates aren't checked against measurements, and an error of 10 kJ/mol changes one 8-fold at 300 °C. The methods share their entropies, whose error can be tenfold too, and isn't in the spread.", "200 °C": {"log10_of_the_rate_per_s": {"ωB97M-V": 10.6, "PBE0-D3(BJ)": 10.8, "r²SCAN-D4": 10.5, "ωB97M(2)": 10.5, "CCSD(T)": 10.5}, "spread_across_methods_in_powers_of_ten": 0.4, "in_ωB97M-V": {"set_by": "the products' parting", "ΔH_kJ_per_mol": 59, "log10_of_the_prefactor_of_exp(−ΔH/RT)_per_s": 17.2}}, "300 °C": {"log10_of_the_rate_per_s": {"ωB97M-V": 11.8, "PBE0-D3(BJ)": 12.0, "r²SCAN-D4": 11.7, "ωB97M(2)": 11.7, "CCSD(T)": 11.7}, "spread_across_methods_in_powers_of_ten": 0.3, "in_ωB97M-V": {"set_by": "the products' parting", "ΔH_kJ_per_mol": 58, "log10_of_the_prefactor_of_exp(−ΔH/RT)_per_s": 17.1}}, "400 °C": {"log10_of_the_rate_per_s": {"ωB97M-V": 12.7, "PBE0-D3(BJ)": 12.8, "r²SCAN-D4": 12.6, "ωB97M(2)": 12.6, "CCSD(T)": 12.6}, "spread_across_methods_in_powers_of_ten": 0.3, "in_ωB97M-V": {"set_by": "the products' parting", "ΔH_kJ_per_mol": 56, "log10_of_the_prefactor_of_exp(−ΔH/RT)_per_s": 17.0}}}, "species": [{"species": "Mg(acac)2(NH2Me)", "name": "bis(acetylacetonato)(methylamine)magnesium", "formula": "C11H19MgNO4", "spin": "singlet", "starts_relaxed": {"by the learned potential": 48, "by DFT, until clearly higher": 3}, "in_PBE0-D3(BJ)": {"bonds_to_the_centre": [{"ligand": "acac", "count": 2, "binds": "by 2 of its 2 possible donor atoms", "distances_Å": {"Mg–O": [1.975, 2.016]}, "sum_of_those_bonds'_orders": 0.29, "ligand's_intrinsic_charge_e": -0.84}, {"ligand": "NH2Me", "count": 1, "distances_Å": {"Mg–N": 2.185}, "bond_order": 0.14, "relaxed_force_constant_N_per_m": 72, "ligand's_intrinsic_charge_e": 0.05}], "angles_degrees": {"N–Mg–O": [85, 86, 109, 127], "O–Mg–O": [88, 89, 95, 97, 124, 171]}, "centre's_charge_e": {"intrinsic": 1.64, "Bader": 1.77}, "dipole_moment_D": 2.66, "highest_filled_level_eV": -6.18, "orbital_gap_eV": 5.43, "zero_point_energy_kJ_per_mol": 769.6, "entropy_at_298_K_J_per_mol_K": 647, "strongest_harmonic_infrared_bands_[cm⁻¹,km/mol]": [[967, 185], [1456, 285], [1546, 499], [1571, 817], [1663, 1016]], "atoms_Å": "Mg 0.000 0.000 0.000; C -3.754 1.755 1.207; C -2.681 0.716 1.045; O -1.707 1.028 0.308; C -2.824 -0.513 1.703; C -1.899 -1.562 1.610; C -2.179 -2.845 2.338; O -0.825 -1.523 0.950; H -4.573 1.421 1.841; H -3.310 2.657 1.632; H -4.144 2.024 0.223; H -3.707 -0.667 2.306; H -1.365 -3.039 3.039; H -2.184 -3.667 1.620; H -3.125 -2.827 2.878; C 3.124 2.387 1.697; C 2.484 1.268 0.926; O 1.225 1.303 0.844; C 3.301 0.280 0.362; C 2.823 -0.817 -0.371; C 3.810 -1.816 -0.906; O 1.611 -1.039 -0.624; H 4.210 2.319 1.717; H 2.741 2.377 2.719; H 2.827 3.340 1.255; H 4.369 0.362 0.511; H 4.842 -1.553 -0.681; H 3.585 -2.796 -0.480; H 3.684 -1.902 -1.987; C 0.671 1.595 -2.480; N -0.272 0.538 -2.100; H 0.576 1.905 -3.523; H 1.687 1.241 -2.307; H 0.509 2.461 -1.838; H -0.141 -0.273 -2.692; H -1.226 0.856 -2.219"}}, {"species": "Mg(acac)2", "name": "bis(acetylacetonato)magnesium", "formula": "C10H14MgO4", "spin": "singlet", "starts_relaxed": {"by the learned potential": 32, "by DFT, until clearly higher": 1}, "in_PBE0-D3(BJ)": {"bonds_to_the_centre": [{"ligand": "acac", "count": 2, "binds": "by 2 of its 2 possible donor atoms", "distances_Å": {"Mg–O": [1.942, 1.942]}, "sum_of_those_bonds'_orders": 0.32, "ligand's_intrinsic_charge_e": -0.83}], "angles_degrees": {"O–Mg–O": [93, 118]}, "centre's_charge_e": {"intrinsic": 1.66, "Bader": 1.77}, "dipole_moment_D": 0.0, "highest_filled_level_eV": -6.64, "orbital_gap_eV": 5.39, "zero_point_energy_kJ_per_mol": 594.4, "entropy_at_298_K_J_per_mol_K": 547, "strongest_harmonic_infrared_bands_[cm⁻¹,km/mol]": [[547, 156], [1452, 447], [1520, 630], [1573, 917], [1651, 1184]], "atoms_Å": "Mg 0.000 0.000 0.000; C -1.917 2.433 2.884; C -1.479 1.197 2.156; O -0.734 1.383 1.150; C -1.909 -0.053 2.619; C -1.576 -1.283 2.035; C -2.111 -2.546 2.641; O -0.843 -1.427 1.013; H -2.450 3.083 2.188; H -1.032 2.980 3.217; H -2.553 2.216 3.739; H -2.544 -0.071 3.492; H -1.272 -3.189 2.917; H -2.732 -2.364 3.515; H -2.689 -3.083 1.887; C 4.027 -0.095 -1.298; C 2.530 -0.033 -1.365; O 1.925 -0.063 -0.254; C 1.909 0.052 -2.618; C 0.524 0.116 -2.825; C 0.000 0.206 -4.227; O -0.348 0.107 -1.908; H 4.389 0.743 -0.698; H 4.321 -1.009 -0.778; H 4.495 -0.068 -2.280; H 2.545 0.069 -3.491; H -0.595 1.116 -4.325; H 0.792 0.207 -4.973; H -0.672 -0.635 -4.408"}}, {"species": "MeNH2", "name": "methylamine", "formula": "CH5N", "smiles": "CN", "spin": "singlet"}], "run_times": ["search over shapes, conformers and spins, with the learned potential OrbMol-v2, 3 runs (7 to 36 atoms): 12 to 710 s each on 4 vCPUs (AMD EPYC, Intel Xeon).", "PBE0-D3(BJ) relaxations and vibrations, in the DFT code, 2 runs (29 to 36 atoms): 224 to 588 s each on 16 vCPUs (AMD EPYC).", "single points in four functionals, with PBE0's charges and bond orders, in the DFT code, 2 runs (29 to 36 atoms): 150 to 195 s each on 16 vCPUs (AMD EPYC).", "PBE0-D3(BJ) relaxations and vibrations, in the DFT code (7 atoms): 18 s on 4 vCPUs (AMD EPYC).", "single points in four functionals, with PBE0's charges and bond orders, in the DFT code (7 atoms): 11 s on 4 vCPUs (AMD EPYC).", "CCSD(T) in a triple-zeta basis, and MP2 in a quadruple-zeta one, in the DFT code, 2 runs (29 to 36 atoms): 49 to 85 s each on one H200.", "CCSD(T) in a triple-zeta basis, and MP2 in a quadruple-zeta one, in the DFT code (7 atoms): 5 s on 4 vCPUs (AMD EPYC).", "PBE0-D3(BJ) single points of the two unrelaxed fragments, in the DFT code (29 atoms): 17 s on 16 vCPUs (AMD EPYC)."]}